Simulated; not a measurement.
{"formula": "RbK2UCl6", "space_group": "R3", "property": "Bader charges", "method": {"name": "r²SCAN+U (U = 1 eV on uranium), with Bader's analysis of the density", "program": "our DFT code", "known_error": "In our tests on over 100 crystals, our DFT code's and VASP's mean charges of an element differed by 0.01 e in the median, and by about 0.3 e at most, in perchlorates, where our DFT code's match a calculation with all the electrons."}, "notes": ["A Bader charge is not an oxidation state: in a salt it's usually smaller, and in an alloy it also counts how the atoms share the space.", "Our own script averages the atoms' charges, and gives any maximum of the density on a bond between two like atoms of a non-metal or metalloid to those atoms.", "The values leave out spin–orbit coupling.", "The remaining notes are on the crystal's structure and ground state.", "The ground state's moments on uranium are the spins alone, without the orbital moments that spin–orbit coupling brings. The real moments on uranium, and their order, may be quite different, or they may vanish.", "In our tests on UO₂, CeO₂ and CeF₃, the gap in r²SCAN+U was about 1 to 3 eV too narrow (against the measured gaps in Chen and Kaltsoyannis, J. Phys. Chem. C 126, 11426, 2022; Lukens et al., Chemical Science, 2023; and Itoh et al., Journal of Luminescence, 2009).", "With spin–orbit coupling a gap in r²SCAN+U is usually too narrow, so it needn't be nearer the real one than the gap without.", "r²SCAN+U can choose the wrong magnetic order, or give one to a crystal that really has none."], "caution": "The crystal's structure or ground state is in some doubt; see the notes after the results.", "values": {"mean_charges_e": {"Rb": 0.88, "K": 0.87, "U": 2.14, "Cl": -0.79}, "mean_basin_volumes_Å3": {"Rb": 28.8, "K": 22.0, "U": 22.2, "Cl": 38.2}}, "structure": {"cell": {"a": 7.814, "c": 20.325}, "sites": [["Rb", "3a", 0, 0, 0], ["K", "3a", 0, 0, 0.2067], ["K", "3a", 0, 0, 0.7178], ["U", "3a", 0, 0, 0.5111], ["Cl", "9b", 0.0463, 0.3423, 0.1084], ["Cl", "9b", 0.0626, 0.672, 0.2654]], "relaxed_in": "r²SCAN+U (U = 1 eV on uranium)", "starting_structure": "a calculated one from the Alexandria database"}, "ground_state": {"method": "r²SCAN+U", "program": "our DFT code", "energy_above_hull_meV_per_atom": 38, "magnetic_order": "ferromagnetic", "kind_of_order_is_decided_in_this_method": false}, "notes_on_the_results": {"notes": ["The basins leave out 9% of the cell, where the density is under 0.001 electrons per bohr³.", "The remaining notes are on the crystal's structure and ground state.", "The magnetic order is undecided, since the lowest states are too close to rank with confidence. The spins lie 7.8 Å or more apart and hardly couple, so they would be paramagnetic at all but the lowest temperatures."]}, "run_times": {"this_property": ["Our DFT code, r²SCAN+U single point with Bader charges (10 atoms, 128 k-points, spin-polarised): 27 s on 16 vCPUs (Intel Xeon)."]}}